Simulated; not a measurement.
{"material": "amorphous Si₇₉Al₁₅P₆ oxide", "family": "silicate glasses and oxynitrides", "design": {"base": "Si", "second": "Al", "second_percent": 15, "third": "P", "third_percent": 6, "fourth": null, "fourth_percent": 0, "nitrogen": 0}, "nominal_atomic_percent": {"Al": 5.08, "O": 66.16, "P": 2.03, "Si": 26.73}, "method": "One cell of this glass, which learned potentials quenched from the melt and DFT then relaxed. One cell's values scatter about the glass's. Springs kept the hot anions from pairing. So fast a quench leaves more disorder than a real glass has, and the composition may really crystallise or unmix. VASP then calculated the cells in r²SCAN+rVV10 at one k-point, without spin. A cell counts as relaxed if no force is over 0.15 eV/Å. A learned potential proposes how the ions follow a strain or a field, and directions in which it slides are pinned. That can leave one cell's modulus a fifth too high. The moduli are Voigt's averages, an upper bound. Neighbours are counted within 1.32 times the cation's usual distance to its three nearest anions, and their means are over the cations. The mean bond length averages each kind of bond's median. The formation energy is from the elements' crystals and molecules, whose runs had their own cutoff and k-meshes, with no correction. The electrons' responses are plain r²SCAN's. The spectrum is of independent electrons on a finer mesh, with the empty bands raised by HSE06's shift. Tauc's line is fitted where α is 30,000 to 200,000 per cm, and no gap is given where it ends well below the cells' lowest transitions. The index is at 633 nm, from ε∞ in a finite field, with that spectrum's dispersion.", "check_against_measurements": {"summary": "Against measurements on dense films and bulk glasses of oxides and oxynitrides, this method's mean error, and its root-mean-square error in a change, were: density 1% low and 5% (45 cases); Young's modulus 18% low and 21% (29 cases); index 1% high and 3% (34 cases); dielectric constant κ 3% low and 37% (76 cases); Tauc gap 13% low and 23% (31 cases, and 1 with no value). Over amorphous materials of all sorts, they were 1% high and 2% for 50 bond lengths, and 1% high and 13% for 53 coordination numbers. No formation energy or thermal conductivity was compared.", "properties": {"density": {"bar": "met", "least_change_taken_as_resolved": "12%"}, "Young's modulus": {"bar": "missed, with an error in a change of 21% (23% among films), against a bar of 11% and 64% for predicting no change", "least_change_taken_as_resolved": "26%"}, "refractive index": {"bar": "missed, with an error in a change of 4.1% among films, against a bar of 3.5% and 19% for predicting no change", "least_change_taken_as_resolved": "7%"}, "dielectric constant κ": {"bar": "missed, with an error in a change of 37% (45% among films), against a bar of 15% and 90% for predicting no change", "least_change_taken_as_resolved": "57%"}, "Tauc gap": {"bar": "missed, with an error in a change of 23%, against a bar of 9% and 39% for predicting no change", "least_change_taken_as_resolved": "26%"}, "mean bond length": {"bar": "missed, with an error in a change of 2.7% among films, against a bar of 2% and 22% for predicting no change", "least_change_taken_as_resolved": "4%"}, "mean coordination number": {"bar": "missed, with an error in a change of 13% (15% among films), against a bar of 10% and 69% for predicting no change", "least_change_taken_as_resolved": "17%"}}}, "atoms_in_the_cell": {"Al": 4, "O": 65, "P": 2, "Si": 27}, "density_g_per_cm3": 2.505, "youngs_modulus_gpa": 85.992, "mean_coordination": 4.0, "mean_bond_length_angstrom": 1.633, "formation_energy_ev_per_atom": -2.929, "static_dielectric_constant": 4.491, "refractive_index": 1.525, "tauc_gap_ev": 7.291, "bulk_modulus_gpa": 47.846, "shear_modulus_gpa": 35.816, "electronic_dielectric_constant": 2.3, "hse06_gap_between_levels_at_gamma_ev": 6.042, "failures": [], "structure_from_the_learned_potential": {"cubic_cell_side_angstrom": 10.93, "positions_angstrom": {"Al": [[10.635, 1.316, 7.828], [2.259, 4.508, 9.683], [10.017, 2.899, 1.705], [6.971, 6.331, 4.163]], "O": [[7.554, 2.576, 2.706], [8.056, 10.659, 10.26], [3.236, 7.27, 3.087], [6.892, 6.23, 7.875], [10.567, 6.912, 2.464], [3.714, 10.538, 7.942], [6.409, 0.6, 3.68], [0.336, 0.48, 5.142], [9.254, 1.511, 0.923], [6.042, 3.975, 9.435], [2.436, 9.588, 9.967], [5.213, 3.004, 1.453], [3.796, 4.788, 2.225], [2.538, 7.889, 7.738], [3.381, 1.885, 6.447], [0.759, 0.735, 2.753], [6.532, 6.076, 10.875], [10.27, 2.737, 3.466], [9.726, 9.254, 5.419], [1.676, 5.089, 3.631], [7.585, 2.258, 5.294], [3.909, 8.058, 5.424], [2.883, 3.92, 8.199], [4.383, 6.27, 7.593], [2.967, 2.374, 2.194], [7.475, 3.48, 0.448], [9.774, 4.743, 1.208], [10.629, 5.593, 5.283], [1.37, 9.027, 5.738], [8.375, 7.17, 1.309], [8.333, 7.083, 5.239], [7.842, 8.662, 7.279], [10.629, 6.779, 10.766], [10.724, 10.487, 10.638], [1.805, 6.211, 1.247], [9.05, 0.557, 3.794], [5.82, 7.312, 3.346], [1.289, 1.94, 7.954], [5.169, 10.466, 10.097], [9.895, 2.322, 6.578], [8.213, 5.496, 3.253], [10.778, 10.508, 7.496], [5.894, 5.886, 5.411], [0.705, 2.77, 1.054], [2.883, 6.223, 9.612], [2.027, 6.371, 5.821], [5.332, 1.625, 8.147], [1.595, 3.74, 5.901], [0.509, 4.503, 9.838], [2.108, 0.425, 0.688], [8.421, 4.569, 6.117], [5.219, 0.056, 5.932], [4.709, 9.599, 3.642], [5.504, 3.997, 6.981], [9.439, 6.631, 7.512], [4.444, 8.186, 9.208], [7.042, 9.354, 4.915], [9.718, 1.539, 9.265], [7.653, 2.767, 7.838], [6.579, 8.887, 0.555], [8.724, 5.032, 9.803], [1.08, 8.771, 1.082], [3.22, 3.709, 0.05], [8.105, 7.766, 9.674], [6.443, 0.83, 0.932]], "P": [[3.552, 7.081, 8.58], [3.765, 3.453, 1.43]], "Si": [[8.468, 2.958, 6.455], [1.299, 10.072, 0.104], [1.575, 1.592, 1.66], [8.076, 7.313, 8.151], [10.2, 5.221, 10.49], [2.614, 5.873, 2.595], [7.192, 4.672, 10.331], [10.574, 1.186, 3.862], [3.915, 9.785, 9.347], [4.389, 0.814, 7.088], [6.591, 10.44, 10.91], [4.466, 8.002, 3.865], [1.248, 5.123, 5.191], [9.29, 5.904, 6.061], [5.794, 10.364, 4.571], [9.448, 0.614, 10.511], [0.112, 10.054, 6.006], [0.561, 7.262, 1.138], [9.2, 6.076, 2.156], [6.731, 2.357, 1.337], [5.722, 5.583, 6.937], [2.44, 7.889, 6.086], [6.101, 3.029, 8.117], [8.263, 8.723, 5.722], [7.73, 1.492, 3.899], [7.33, 7.509, 0.147], [2.263, 2.877, 7.143]]}}, "structure_relaxed_by_dft": {"cubic_cell_side_angstrom": 10.927, "positions_angstrom": {"Al": [[10.629, 1.316, 7.832], [2.269, 4.504, 9.685], [10.028, 2.908, 1.704], [6.968, 6.333, 4.148]], "O": [[7.541, 2.588, 2.71], [8.063, 10.658, 10.267], [3.226, 7.254, 3.103], [6.884, 6.233, 7.887], [10.569, 6.907, 2.469], [3.718, 10.522, 7.931], [6.407, 0.595, 3.67], [0.338, 0.48, 5.14], [9.253, 1.521, 0.932], [6.034, 3.983, 9.431], [2.445, 9.584, 9.967], [5.214, 3.009, 1.439], [3.8, 4.784, 2.226], [2.527, 7.868, 7.739], [3.371, 1.876, 6.439], [0.77, 0.745, 2.755], [6.528, 6.077, 10.881], [10.279, 2.75, 3.465], [9.718, 9.256, 5.416], [1.67, 5.066, 3.625], [7.582, 2.251, 5.301], [3.91, 8.062, 5.431], [2.892, 3.911, 8.199], [4.375, 6.262, 7.593], [2.979, 2.378, 2.192], [7.481, 3.481, 0.439], [9.775, 4.738, 1.2], [10.62, 5.584, 5.281], [1.363, 9.021, 5.74], [8.375, 7.167, 1.318], [8.333, 7.079, 5.235], [7.836, 8.661, 7.275], [10.622, 6.782, 10.763], [10.732, 10.5, 10.643], [1.802, 6.2, 1.243], [9.049, 0.573, 3.787], [5.816, 7.31, 3.327], [1.287, 1.933, 7.961], [5.179, 10.46, 10.087], [9.89, 2.315, 6.581], [8.212, 5.483, 3.255], [10.763, 10.51, 7.493], [5.897, 5.916, 5.411], [0.715, 2.767, 1.044], [2.89, 6.215, 9.613], [2.026, 6.366, 5.807], [5.317, 1.63, 8.145], [1.585, 3.738, 5.913], [0.518, 4.512, 9.824], [2.124, 0.42, 0.692], [8.414, 4.565, 6.131], [5.225, 0.063, 5.924], [4.692, 9.597, 3.638], [5.513, 4.001, 6.967], [9.436, 6.631, 7.514], [4.444, 8.177, 9.193], [7.029, 9.344, 4.909], [9.713, 1.547, 9.266], [7.645, 2.758, 7.846], [6.58, 8.893, 0.572], [8.723, 5.036, 9.792], [1.083, 8.767, 1.081], [3.222, 3.706, 0.053], [8.1, 7.766, 9.681], [6.443, 0.839, 0.928]], "P": [[3.55, 7.071, 8.577], [3.772, 3.458, 1.427]], "Si": [[8.461, 2.954, 6.464], [1.307, 10.068, 0.105], [1.591, 1.593, 1.655], [8.071, 7.315, 8.155], [10.2, 5.223, 10.481], [2.609, 5.862, 2.595], [7.189, 4.678, 10.324], [10.577, 1.194, 3.861], [3.922, 9.779, 9.341], [4.386, 0.809, 7.081], [6.594, 10.44, 10.913], [4.462, 7.994, 3.865], [1.241, 5.114, 5.185], [9.282, 5.901, 6.062], [5.785, 10.359, 4.561], [9.45, 0.622, 10.516], [0.108, 10.05, 6.003], [0.561, 7.257, 1.139], [9.201, 6.067, 2.159], [6.734, 2.367, 1.332], [5.72, 5.592, 6.935], [2.437, 7.883, 6.085], [6.09, 3.033, 8.115], [8.254, 8.719, 5.716], [7.72, 1.497, 3.898], [7.326, 7.511, 0.16], [2.261, 2.872, 7.146]]}}, "run_times": ["melt and quench on the learned potential PET-MAD-S 1.6 (with VASP's single points, to correct its pressure), 6 runs (98 to 103 atoms): 7,569 to 8,200 s each on 4 vCPUs (AMD EPYC).", "r²SCAN+rVV10 relaxation in VASP, 6 runs (98 to 103 atoms): 229 to 1,292 s each on 16 vCPUs (AMD EPYC, Intel Xeon).", "r²SCAN response to a field in VASP, 4 runs (98 to 103 atoms): 896 to 1,754 s each on 16 vCPUs (AMD EPYC, Intel Xeon).", "r²SCAN+rVV10 force constants in VASP, 4 runs (98 to 103 atoms): 418 to 729 s each on 16 vCPUs (AMD EPYC, Intel Xeon).", "r²SCAN+rVV10 elastic constants in VASP, 6 runs (98 to 103 atoms): 742 to 1,332 s each on 16 vCPUs (AMD EPYC).", "HSE06 levels in VASP, 4 runs (98 to 103 atoms): 97 to 253 s each on 16 vCPUs (AMD EPYC, Intel Xeon).", "r²SCAN optical spectrum in VASP, 4 runs (98 to 103 atoms): 436 to 780 s each on 16 vCPUs (AMD EPYC, Intel Xeon).", "r²SCAN response to a field in VASP (again, by damped steps, as the Born charges had missed their sum rule), 3 runs (98 to 103 atoms): 1,012 to 1,876 s each on 16 vCPUs (AMD EPYC, Intel Xeon)."]}